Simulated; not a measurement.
{"formula": "NaInNpBr6", "space_group": "P-31c", "property": "effective masses", "method": {"name": "r²SCAN+rVV10 without spin–orbit coupling or phonons, as the bare bands' conductivity masses, averaged over each edge's carriers at 300 K", "program": "The DFT code and BoltzTraP2 26.3.1", "known_error": "We have no test on magnets or on bands as narrow as its electrons', whose masses depend strongly on the functional, and whose real carriers often hop as small polarons."}, "notes": ["A carrier's mass is the harmonic mean over directions.", "The distance to the next band is the least at one k-point, among the states within 0.1 eV of the edge.", "A density-of-states mass is that of one band with both spins which would hold as many carriers.", "The moments are held in their order, which a real crystal may have lost at 300 K. Another order, even of nearly the same energy, can halve or double a heavy mass.", "In reality an actinide's 5f bands are much changed by spin–orbit coupling and by correlation, which are left out, so the figures for any edge that is made of them are only a rough guide.", "Coordinates of k are in the reciprocal axes of the conventional cell.", "The remaining notes are on the crystal's structure and ground state.", "A partly filled 5f shell has several states in r²SCAN, and a calculation can end in one that is up to 0.1 eV per atom above the lowest, with another gap and another ranking of the magnetic orders.", "The ground state's moments on neptunium are the spins alone, without the orbital moments that spin–orbit coupling brings. The real moments on neptunium, and their order, may be quite different, or they may vanish.", "r²SCAN puts the filled 5f levels of neptunium too high and the empty ones too low, so the real gap may be much wider than r²SCAN's, as it was by 1.5 to 2 eV in our tests of three dioxides.", "r²SCAN+rVV10 can choose the wrong magnetic order, or give one to a crystal that really has none."], "caution": "Some of these results are doubtful; see the notes after them.", "values": {"electron_mass_mₑ": 14, "electron_masses_by_direction_mₑ": {"in the ab plane": 13, "along c": 15}, "electron_density_of_states_mass_mₑ": 12, "effective_density_of_conduction_states_at_300_K_per_cm3": 1.1e+21, "conduction_bottom_at": "near k = (0.33, 0.33, 0.33)", "distance_to_the_next_conduction_band_of_its_spin_eV": 0.0, "distance_to_the_conduction_bottom_of_the_other_spin_eV": 0.67, "hole_mass_mₑ": 0.84, "hole_masses_by_direction_mₑ": {"in the ab plane": 0.96, "along c": 0.66}, "hole_density_of_states_mass_mₑ": 0.51, "effective_density_of_valence_states_at_300_K_per_cm3": 9.1e+18, "valence_top_at": "Γ", "distance_to_the_next_valence_band_of_its_spin_eV": 0.46, "distance_to_the_valence_top_of_the_other_spin_eV": 0.13}, "structure": {"cell": {"a": 7.363, "c": 13.378}, "sites": [["Na", "2c", "1/3", "2/3", 0.25], ["In", "2b", 0, 0, 0], ["Np", "2d", "2/3", "1/3", 0.25], ["Br", "12i", 0.0162, 0.3703, 0.63]], "relaxed_in": "r²SCAN+rVV10", "starting_structure": "a calculated one from the Alexandria database"}, "ground_state": {"method": "r²SCAN+rVV10", "program": "dft", "energy_above_hull_meV_per_atom": 107, "magnetic_order": "ferromagnetic", "kind_of_order_is_decided_in_this_method": false}, "notes_on_the_results": {"notes": ["Two bands of one spin meet at the conduction bottom, to within 5 meV.", "The gap of these bands, 0.72 eV, is well under HSE06's, 1.43, so their edges may be other states than the real ones, or have other shapes.", "The interpolation failed our checks on a uniform k-mesh of 108 points, so these masses are from one of 320, with any finer points near the band edges.", "The remaining notes are on the crystal's structure and ground state.", "The magnetic order is undecided, since the lowest states are too close to rank with confidence.", "The gap depends on the order: in r²SCAN+rVV10 and on the same k-points, another state, with opposed spins and no net moment, has a gap that is 0.11 eV wider."]}, "run_times": {"this_property": ["r²SCAN+rVV10 single point with band energies, 14 runs (18 atoms, 108 k-points, spin-polarised): from 32 s (bands at 46 k-points) to 11 min (bands at 320 k-points) on 16 vCPUs, summing to 51 min.", "BoltzTraP2, band interpolation and Boltzmann transport, 2 runs (18 atoms, 12 bands): 15 s (204 irreducible k-points) and 41 s (506 irreducible k-points) on 4 vCPUs.", "Together these used 14 vCPU-hours."]}}